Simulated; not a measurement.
{"formula": "CuInHfS3", "space_group": "Cmcm", "property": "lattice thermal conductivity", "of": {"temperature_K": 300}, "method": {"name": "harmonic phonons by finite displacements in r²SCAN", "program": "Our DFT code for the forces and phonopy 4.13 for the interpolation, with our own scripts for the force constants and sums", "known_error": "In our tests of r²SCAN, 11 of 136 crystals with a measured structure had an imaginary mode, and in 7 crystals whose lowest mode was at 20i to 73i cm⁻¹, VASP's lay within 9 cm⁻¹ of it."}, "notes": ["Wavevectors q are in the reciprocal axes of the conventional cell.", "The values leave out spin–orbit coupling.", "The remaining notes are on the crystal's structure and ground state.", "r²SCAN puts Cu's and Ag's filled d levels too high, so such a compound's gap is typically 0.6 to 1.1 eV too narrow, and can close."], "structure": {"cell": {"a": 3.681, "b": 14.044, "c": 9.741}, "sites": [["Cu", "4c", 0, 0.4585, 0.25], ["In", "4c", 0, 0.7368, 0.25], ["Hf", "4a", 0, 0, 0], ["S", "4c", 0, 0.0606, 0.25], ["S", "8f", 0, 0.377, 0.0483]], "relaxed_in": "r²SCAN", "starting_structure": "a calculated one from the Alexandria database"}, "values": {"conductivity_W_per_m_K": null}, "ground_state": {"method": "r²SCAN", "program": "our DFT code", "energy_above_hull_meV_per_atom": 41, "magnetic_order": "none"}, "notes_on_the_results": {"notes": ["No conductivity was calculated, since the Boltzmann equation needs every phonon to be real.", "There are imaginary modes at 2 of the 6 wavevectors that were calculated. The lowest calculated mode is 15i cm⁻¹ at q = (1/2, 1/2, 0). It has 99% of its kinetic energy on In, and moves the atoms mostly along c. In moves furthest. So the crystal would probably distort at 0 K, unless zero-point motion prevents it. Heat can make such a structure stable, which harmonic phonons can't show."]}, "run_times": {"this_property": ["Our DFT code, r²SCAN single point, 57 runs: from 19 s (12 atoms, 256 k-points) to 59 s (24 atoms, 128 k-points) on 16 vCPUs, summing to 40 min.", "Our DFT code, r²SCAN DFPT permittivity and Born charges with their ground state (12 atoms, 120 k-points, further k-points of its own for the field's response): 44 s on 16 vCPUs (AMD EPYC).", "phonopy, phonon spectrum and thermal properties from given force constants (12 atoms): 4 s on 4 vCPUs (AMD EPYC).", "phonopy, phonon density of states from given force constants (12 atoms): 3 s on 4 vCPUs (AMD EPYC).", "Together these used 11 vCPU-hours."]}}